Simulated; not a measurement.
{"formula": "NaRhBr4", "space_group": "C2/m", "property": "refractive index and optical absorption", "method": {"name": "r²SCAN+rVV10 by independent particles, moved to HSE06's gap, without excitons, local fields, phonons or spin–orbit coupling", "program": "dft", "known_error": "In our tests on 54 crystals with direct gaps over 1.2 eV, it missed the refractive index measured below the gap by 3% on average, while Abbe numbers were about a quarter too high, and absorption near the edge was often only half the measured."}, "notes": ["Local fields would lower the index and the absorption most for light polarised perpendicular to its layers. In our tests on four layered semiconductors, that index less the one within the layers was 0.2 to 0.6 too high, so a large birefringence may be half the real one, and a small one many times too small or of the wrong sign.", "The onsets share the error of HSE06's gap. In our tests on 13 compounds of Ru, Rh or Os without moments, to which it gave under 2.3 eV, HSE06's gap was always wider than the measured one, by 0.35 eV on average.", "Coordinates of k are in the reciprocal axes of the conventional cell."], "caution": "The crystal's structure or ground state is in some doubt; see the notes after the results.", "values": {"refractive_index_at_long_wavelengths": 2.27, "electronic_permittivity": 5.14, "refractive_index_at_589_nm": 2.49, "refractive_index_at_589_nm_by_polarisation": {"at 14° from c": 2.38, "at 27° from a": 2.53, "along b": 2.55}, "birefringence_at_long_wavelengths": 0.146, "birefringence_at_589_nm": 0.163, "abbe_number": null, "onset_of_direct_absorption_at_1_per_μm_eV": 2.6, "onset_above_band_gap_eV": 0.62, "onset_of_direct_absorption_at_10_per_μm_eV": 2.79, "direct_absorption_at_589_nm_per_μm": 0, "efficiency_of_an_ideal_solar_cell_0.5_μm_thick_by_direct_absorption_percent": 7.8}, "structure": {"cell": {"a": 11.818, "b": 3.761, "c": 7.149, "beta": 102.87}, "sites": [["Na", "2a", 0, 0, 0], ["Rh", "2d", 0, 0.5, 0.5], ["Br", "4i", 0.1183, 0, 0.4107], ["Br", "4i", 0.3701, 0, 0.1709]], "relaxed_in": "r²SCAN+rVV10", "starting_structure": "a calculated one from the Alexandria database"}, "ground_state": {"method": "r²SCAN+rVV10", "program": "dft", "energy_above_hull_meV_per_atom": 59, "magnetic_order": "none"}, "notes_on_the_results": {"notes": ["Every transition is moved up by 1.05 eV, which makes the least direct gap 2.52 eV, as in HSE06. The band gap in HSE06 is 1.97 eV, and without phonons nothing is absorbed between the two.", "The transition across r²SCAN+rVV10's least direct gap, at the zone-boundary point k = (0, 0, 0.5), is forbidden or nearly so: its Kane energy 2|p|²/m is under 0.01 eV. The first transition at that point whose mean Kane energy is 1 eV or more lies 2.59 eV higher.", "Some polarisation reaches 1 per μm at 2.58 eV, and at 2.80 eV all of them do, a spread of 0.22 eV. The first polarisation lies at 10° from a and the last at 28° from c, 84° apart.", "Up to 10 eV, the mean ε₂, smoothed by 0.1 eV, has peaks of 5.7 at 3.8 eV, 6.8 at 4.9 eV, 3.0 at 6.5 eV and 2.1 at 7.0 eV.", "The mean index rises by 0.3358 from 656 to 486 nm, for an Abbe number of 4.4, which doesn't count, since the crystal absorbs at or near those wavelengths.", "Sunlight (AM1.5G) offers 15.2 mA/cm² above the band gap of 1.97 eV, of which a film 500 nm thick on a mirror, with no reflection at its front, absorbs 5.2 by direct transitions. With only the radiative loss of a perfect absorber with that gap, a film's efficiency would be 7.8%. With so indirect a gap a real film also absorbs with a phonon's help, as silicon does, and could be far more efficient.", "The remaining notes are on the crystal's structure and ground state.", "In our tests on compounds of Rh, Ir, Pd, Pt or Au with oxygen or a halogen, so narrow a gap in r²SCAN+rVV10 was typically 45 to 65% narrower than HSE06's, which may itself be too wide."]}, "run_times": {"this_property": ["HSE06 single point with band energies (6 atoms, 108 k-points, bands at 12 k-points): 29 s on 16 vCPUs (Intel Xeon).", "r²SCAN+rVV10 single point with independent-particle optics (6 atoms, 225 k-points, 61 bands, k·p interpolation between the k-points): 68 s on 4 vCPUs (Intel Xeon).", "r²SCAN+rVV10 single point with independent-particle optics (6 atoms, 225 k-points, 1 k-point for the optics, 15 empty bands): 34 s on 4 vCPUs (Intel Xeon).", "Together these used 15 vCPU-minutes."]}}